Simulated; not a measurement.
{"series": "Loss of an alkene from OtBu in M(NtBu)(OtBu)3, in the gas", "what_changes": "the central atom, M", "about": "These values are gathered from the members' own records, and the series may have further members that aren't given here. A pair of members is compared in the methods that have both. The methods disagree on it if two put it in opposite orders, each by more than any stated margin, and it's otherwise too close to tell if one is within that margin. Signs are counted likewise. A percentage is null where the mean size is within the margin. Agreement between methods doesn't show that they're right.", "quantities": [{"quantity": "the reaction's enthalpy at 298 K, in kJ/mol", "methods_and_checks": ["Single points, in Gaussian bases, on PBE0-D3(BJ) structures, with shared vibrational and spin–orbit terms. CCSD(T) is in a triple-zeta basis, with MP2's correction to quadruple zeta. A member may never have been made. The check that follows covers only the members that are marked as within it. On 16 measured enthalpies of reductive elimination (of H2, CH4, SiH4 or a halogen, mostly from groups 13 and 14), ωB97M-V is off by a mean of 11 kJ/mol (3.7%), and passes the marks that were set beforehand."], "members": [{"member": "V(NtBu)(OtBu)3", "ωB97M-V": 75.6, "PBE0-D3(BJ)": 80.6, "r²SCAN-D4": 77.6, "ωB97M(2)": 81.9}, {"member": "Nb(NtBu)(OtBu)3", "ωB97M-V": 78.2, "PBE0-D3(BJ)": 82.7, "r²SCAN-D4": 78.8, "ωB97M(2)": 82.4}, {"member": "Ta(NtBu)(OtBu)3", "ωB97M-V": 78.2, "PBE0-D3(BJ)": 81.9, "r²SCAN-D4": 78.0, "ωB97M(2)": 82.6}], "agreement": {"margin": 4.0, "all methods": {"on_each_member's_sign": {"agree": 3, "disagree": 0}, "on_each_pair's_order": {"agree": 0, "disagree": 0, "too_close_to_tell": 3}}, "PBE0-D3(BJ) against ωB97M-V": {"on_each_member's_sign": {"agree": 3, "disagree": 0}, "on_each_pair's_order": {"agree": 0, "disagree": 0, "too_close_to_tell": 3}, "mean_difference": 4.4, "mean_absolute_difference_as_percent_of_the_mean_size": 5.7, "mean_absolute_difference_in_changes_between_members_as_percent_of_their_mean_size": null}, "r²SCAN-D4 against ωB97M-V": {"on_each_member's_sign": {"agree": 3, "disagree": 0}, "on_each_pair's_order": {"agree": 0, "disagree": 0, "too_close_to_tell": 3}, "mean_difference": 0.8, "mean_absolute_difference_as_percent_of_the_mean_size": 1.2, "mean_absolute_difference_in_changes_between_members_as_percent_of_their_mean_size": null}, "ωB97M(2) against ωB97M-V": {"on_each_member's_sign": {"agree": 3, "disagree": 0}, "on_each_pair's_order": {"agree": 0, "disagree": 0, "too_close_to_tell": 3}, "mean_difference": 4.97, "mean_absolute_difference_as_percent_of_the_mean_size": 6.4, "mean_absolute_difference_in_changes_between_members_as_percent_of_their_mean_size": null}}}, {"quantity": "the saddle point's enthalpy over the separate reactants at 298 K, in kJ/mol", "methods_and_checks": ["Single points, in Gaussian bases, on PBE0-D3(BJ) structures, with shared vibrational and spin–orbit terms. CCSD(T) is in a triple-zeta basis, with MP2's correction to quadruple zeta. A member may never have been made. The check that follows covers only the members that are marked as within it. A check on 9 measured activation energies (of β-hydride elimination from alkyls of B, Al and Ga, and of the decay of SiH4, Si2H6 and GeH4) missed its marks, as only 5 gave a saddle in PBE0. With ωB97M-V added for such saddles, 9 of the same cases give one, and ωB97M-V is off by a mean of 10 kJ/mol (6.3%), and most on Si2H6, whose saddle lies under its products. Its changes between like molecules are 83% off, and too few are clear for a verdict."], "members": [{"member": "V(NtBu)(OtBu)3", "ωB97M-V": 220.5, "PBE0-D3(BJ)": 218.2, "r²SCAN-D4": 199.4, "ωB97M(2)": 224.6}, {"member": "Nb(NtBu)(OtBu)3", "ωB97M-V": 242.4, "PBE0-D3(BJ)": 237.3, "r²SCAN-D4": 219.5, "ωB97M(2)": 243.8}, {"member": "Ta(NtBu)(OtBu)3", "ωB97M-V": 239.5, "PBE0-D3(BJ)": 231.0, "r²SCAN-D4": 213.3, "ωB97M(2)": 241.5}], "agreement": {"margin": 4.0, "all methods": {"on_each_member's_sign": {"agree": 3, "disagree": 0}, "on_each_pair's_order": {"agree": 2, "disagree": 0, "too_close_to_tell": 1}}, "PBE0-D3(BJ) against ωB97M-V": {"on_each_member's_sign": {"agree": 3, "disagree": 0}, "on_each_pair's_order": {"agree": 2, "disagree": 0, "too_close_to_tell": 1}, "mean_difference": -5.3, "mean_absolute_difference_as_percent_of_the_mean_size": 2.3, "mean_absolute_difference_in_changes_between_members_as_percent_of_their_mean_size": 28.3}, "r²SCAN-D4 against ωB97M-V": {"on_each_member's_sign": {"agree": 3, "disagree": 0}, "on_each_pair's_order": {"agree": 2, "disagree": 0, "too_close_to_tell": 1}, "mean_difference": -23.4, "mean_absolute_difference_as_percent_of_the_mean_size": 10.0, "mean_absolute_difference_in_changes_between_members_as_percent_of_their_mean_size": 23.3}, "ωB97M(2) against ωB97M-V": {"on_each_member's_sign": {"agree": 3, "disagree": 0}, "on_each_pair's_order": {"agree": 2, "disagree": 0, "too_close_to_tell": 1}, "mean_difference": 2.5, "mean_absolute_difference_as_percent_of_the_mean_size": 1.1, "mean_absolute_difference_in_changes_between_members_as_percent_of_their_mean_size": 12.3}}}]}